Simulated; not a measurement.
{"defect": "interstitial H", "place": "1.4 Å into the amorphous SiO₂ from interface 1, relaxed Si₀.₂₅Ge₀.₇₅(001) under SiO₂", "stack": "SiO₂ on relaxed Si₀.₂₅Ge₀.₇₅(001)", "series": ["interstitial H in a stack of SiO₂ on relaxed Si₀.₂₅Ge₀.₇₅(001), by its depth at interface 1, relaxed Si₀.₂₅Ge₀.₇₅(001) under SiO₂"], "model": "The clean cell has 212 atoms and is 11.2 × 11.2 Å in the plane. It repeats 18 Å of Si₀.₂₅Ge₀.₇₅ and 12 Å of amorphous SiO₂, with no vacuum. In the plane the Si₀.₂₅Ge₀.₇₅ has r²SCAN's lattice constant (a = 5.611 Å). The alloy is ordered, but its atoms that bond to the film's anions are all Si, and those that bear H are Ge. Its band edges are those of a 16-atom cell of another order, which in r²SCAN lay within 0.06 eV (about 10% of the gap) of the mean of six random 64-atom ones. The film is one small, fully bonded network of about 2.2 g/cm³, which stands in for the glass. The channel's atoms with one, two and three bonds to O number 5, 2 and 1 at interface 1, and 4, 3 and 2 at interface 2. The cell has the bonds of a model of SiO₂ on relaxed Si₀.₅Ge₀.₅(001). That is one of 48 networks that were annealed by switching bonds under a model of springs, with four H atoms on chosen sorts of site. The learned potential PET-MAD relaxed the lowest, and r²SCAN chose among eight for a low energy, a clean gap, a small field in the channel and a usual density. The cell was aged until 47 anneals and pushes with PET-MAD proposed nothing that r²SCAN put 0.01 eV lower. r²SCAN then relaxed its atoms and its period. A real interface has many local structures, and this is only one. The alloy's order has two planes of pure Ge and two of half Ge in turn, which a trend with depth will follow.", "method": "Plane-wave PAW DFT in our DFT code, with waves that fade out about a cutoff of 510 eV and end at 561, the one k-point (¼, ¼, ¼) and 0.01 eV of Gaussian smearing. The meta-GGA r²SCAN and the screened hybrid HSE06 each relaxed all the atoms, at a fixed lattice. The learned potential PET-MAD, which knows no charge, relaxed 70 starts near this site and proposed 30 forms. Rough neutral single points, and then the relaxed states' orbitals, suggested which charges could be stable with the Fermi level between about -1.6 and 2.5 eV on HSE06's scale below. No charge past ±4 was tried, nor past ±2 in a cell that differs from the clean one only by an O atom or an added H. r²SCAN relaxed the likeliest forms, and some that were built by rule, with the charge +1, 0 or −1. In each charge that it held, it also relaxed any new form among the lowest two that another learned potential found from those forms and 32 or more distortions. That search had two rounds, whose starts and forms are counted together, repeats included. The second had more and other distortions, and handed up to twice as many forms to r²SCAN. HSE06 relaxed the lowest of them and further starts, with the charge +1, 0 or −1. Each charge's lowest state was then solved again, in every functional, with a free spin and a search for lower electronic states. A charge counts only if it stays at the defect. Its periodic images are removed by this study's own solution of Komsa and Pasquarello's model, with a Gaussian charge and a fitted dipole between layers of calculated permittivity, lined up at the far atoms. As a check, HSE06 relaxed each state again in a cell of twice the area, without that search. A layer's band edges are calculated apart, in the same functional on a k-mesh, and lined up by the potential at its inner atoms. They are the bulk material's, and lack a thin layer's confinement, though a monolayer's are those of the lone sheet. A crystal's have r²SCAN's shift from spin–orbit coupling, which nothing else has, and a glass's lie in the tails of its bands. No energy has vibrations or temperature.", "known_errors": "Against 10 measured levels of dangling bonds at Si and SiC under SiO₂, HSE06 was 0.58 eV off on average (28% of the gap). That failed our check, as it did no better between like cases than predicting no change. On Si its +1/0 levels were on average 0.31 eV too low (28%), and its 0/−1 levels 0.13 eV too high (12%). On SiC those of a C adatom over a second-layer C, which may not be the measured centre, were 2.01 eV too high (62%). Against 46 measured levels of main-group defects in bulk crystals, placed in the middle of such stacks' channels, HSE06 gave a value for 43, and was 0.13 eV off on average (7% of the gap). That missed our marks, but beat predicting no change between like cases. Against 24 measured levels of transition metals placed likewise, HSE06 was 0.18 eV off on average (13% of the gap). That passed our check. Against 9 measured levels in insulators, which are less surely assigned, HSE06 gave a value for 7, and was 0.54 eV off on average (8% of the insulator's calculated gap), mostly too low. That missed our marks, but beat predicting no change between like cases. Against 36 measured valence offsets at insulators, HSE06 was 0.73 eV off on average (36% of their size), mostly too low. That missed our marks, but beat predicting no change between like cases. HSE06's isotropic hyperfine couplings were a median of 22% from 9 measured ones. That missed our marks, but beat predicting no change between like cases. This stack's HSE06 barrier for electrons from Si₀.₂₅Ge₀.₇₅ into amorphous SiO₂, as a mean over its interfaces, is 0.81 eV (26%) under one laboratory's measurement. A 4×4 k-mesh moved r²SCAN's formation energies of seven defects by up to 0.03 eV (about 1%) in a stack on Si that is 12 Å wide, and a Si vacancy's by 0.18 eV (about 5%) in one of 11 Å. The search for forms had one round unless the method says two, and it can miss a lower one, above all in a glass. After one round, a harder search put some charge over 0.1 eV lower in r²SCAN in 18 of 70 random defects, by 0.55 eV on average (19% of those formation energies) and up to 1.3. After two, a third round did so in 8 of 50 others, by 0.47 eV on average (23% of those formation energies) and up to 1.0. A state with fewer than two unpaired electrons had our DFT code's light search for lower electronic states, and its standard one lowered none of 180 such states. In 139 defects, VASP's r²SCAN levels on the same structures differed by 0.02 eV on average (0.8% of the first layer's HSE06 gap).", "notes": ["In HSE06's charge −1 the defect's rebonding has left Ge100 short of a bond, about 4 Å away and 1.0 Å into the Si₀.₂₅Ge₀.₇₅ from interface 1, relaxed Si₀.₂₅Ge₀.₇₅(001) under SiO₂. A carrier on such an atom counts as staying at the defect, but the place given and the model of the images don't follow it there. ", "In HSE06's charge +1, 0 and −1 one of the stack's own H atoms has left its bond (Ge100–H107) to form H₂, which makes another defect. Its energy and levels include that reaction.", "The defect may have further levels in its own layer's wider gap, since a charge whose orbital lies in the bands of Si₀.₂₅Ge₀.₇₅ can't be kept on it here."], "conventions": "Edges, levels and orbitals count from each functional's own valence edge of Si₀.₂₅Ge₀.₇₅, where that layer comes nearest to the defect. A formation energy has the Fermi level there, and exchanges atoms with H₂ molecules. Atoms keep their numbers in the clean stack. The near atoms' places count from the defect's centre, with z across the layers. Each is at its periodic image nearest that, so a bond may cross the cell's edge. An IAO charge is an atom's charge in our DFT code's intrinsic atomic orbitals. A distortion includes any shift of whole layers against each other, which so small a cell can exaggerate.", "band_edges_eV": {"HSE06": {"Si₀.₂₅Ge₀.₇₅": {"valence": 0.0, "conduction": 0.83}, "amorphous SiO₂": {"valence": -4.35, "conduction": 3.12}}, "HISS": {"Si₀.₂₅Ge₀.₇₅": {"valence": 0.0, "conduction": 1.11}, "amorphous SiO₂": {"valence": -4.92, "conduction": 3.63}}, "TASK": {"Si₀.₂₅Ge₀.₇₅": {"valence": 0.0, "conduction": 0.82}, "amorphous SiO₂": {"valence": -4.1, "conduction": 4.4}}, "r²SCAN": {"Si₀.₂₅Ge₀.₇₅": {"valence": 0.0, "conduction": 0.48}, "amorphous SiO₂": {"valence": -3.72, "conduction": 2.65}}, "G₀W₀ from HSE06, in the bulk crystal, on HSE06's scale, with no like correction to the defect's levels": {"known_error": "G₀W₀'s edges aren't shown to be better than the hybrids'. It has no vertex terms or vibrations, its gap of Si is 1.41 eV, or 26% over the 1.12 measured at room temperature, and a start from r²SCAN made seven crystals' gaps 6 to 15% narrower.", "Si₀.₂₅Ge₀.₇₅": {"valence": -0.53, "conduction": 0.48}}}, "lowest held charges as the Fermi level rises through the gap of Si₀.₂₅Ge₀.₇₅": {"HSE06": ["+1", "0", "−1"], "HISS": ["+1", "0", "−1"], "TASK": ["0", "−1"], "r²SCAN": ["0", "−1"]}, "charge_transition_levels": [{"charges": "+1/0", "eV": {"HSE06": 0.04, "HISS": 0.13, "TASK": -0.23, "r²SCAN": -0.2}, "against Si₀.₂₅Ge₀.₇₅": {"in the gap": ["HSE06", "HISS"], "under the valence edge": ["TASK", "r²SCAN"]}, "in_HSE06": {"both_charges_can_be_the_lowest": true, "mass_weighted_distortion_angstrom_root_u": 3.7, "from the edges of Si₀.₂₅Ge₀.₇₅, eV": {"over_valence": 0.04, "under_conduction": 0.79}, "from the edges of amorphous SiO₂, eV": {"over_valence": 4.39, "under_conduction": 3.08}, "at the fixed atoms of charge +1": {"vertical_level_eV": 0.33, "relaxation_energy_eV": 0.28}, "at the fixed atoms of charge 0": {"vertical_level_eV": -0.27, "relaxation_energy_eV": 0.31}, "eV in a cell of twice the area": -0.02}}, {"charges": "0/−1", "eV": {"HSE06": 0.45, "HISS": 0.72, "TASK": 0.3, "r²SCAN": 0.22}, "against Si₀.₂₅Ge₀.₇₅": {"in the gap": ["HSE06", "HISS", "TASK", "r²SCAN"]}, "in_HSE06": {"both_charges_can_be_the_lowest": true, "mass_weighted_distortion_angstrom_root_u": 5.3, "from the edges of Si₀.₂₅Ge₀.₇₅, eV": {"over_valence": 0.45, "under_conduction": 0.38}, "from the edges of amorphous SiO₂, eV": {"over_valence": 4.8, "under_conduction": 2.67}, "at the fixed atoms of charge 0": {"vertical_level_eV": 0.85, "relaxation_energy_eV": 0.4}, "eV in a cell of twice the area": 0.47}}], "U = E(q+1) + E(q−1) − 2E(q), in eV, by q": {"0": {"HSE06": 0.41, "HISS": 0.59, "TASK": 0.53, "r²SCAN": 0.42}}, "charge_states": [{"charge": "+1", "formation_energy_eV": {"HSE06": 0.96, "HISS": 0.91, "r²SCAN": 1.11}, "in_HSE06": {"net_spin_moment_mu_B": 0, "atoms": [{"atom": "H213", "bonds_angstrom": {"H107": 0.747}, "iao_charge": 0.02}, {"atom": "Ge100", "bonds_angstrom": {"Si92": 2.365, "Ge93": 2.436, "Si97": 2.447}, "bond_angles_degrees": [108.4, 115.1, 128.6], "iao_charge": 0.2, "iao_charge_in_the_clean_stack": 0.01}, {"atom": "H107", "bonds_angstrom": {"H213": 0.747}, "iao_charge": -0.01, "iao_charge_in_the_clean_stack": -0.03}], "new_bonds_angstrom": {"H107–H213": 0.75}, "broken_bonds_angstrom": {"Ge100–H107": 2.72}, "largest_move_of_a_host_atom_angstrom": {"within 5 Å": 1.02, "beyond": 0.12}, "localised_orbitals": [{"eV": 0.29, "spin": "both", "filling": 0.0, "share_on_the_near_atoms": 0.55, "largest_shares": {"Ge100": 0.37}}], "included_correction_for_periodic_images_eV": 0.0, "near_atoms_angstrom": {"H213": [0.36, 0.11, -0.6], "H107": [1.1, 0.22, -0.57], "O182": [-1.31, -1.64, -0.83], "O203": [0.88, 0.52, 2.46], "O195": [-0.4, 2.7, -1.0], "O185": [1.72, -1.81, 1.55], "Si124": [2.17, -0.32, 2.01], "O156": [2.94, 0.37, 0.74], "O190": [-1.59, -2.19, 1.75], "Si99": [-1.49, -1.5, -2.46], "Si113": [-1.95, -2.66, 0.26], "Si132": [0.31, 2.03, 2.63], "O165": [0.93, 2.88, 1.41], "O198": [-1.3, 2.16, 2.43], "Si117": [0.68, 3.46, -0.05], "Ge100": [1.42, 1.19, -3.09], "O154": [-3.6, 0.64, -1.09], "Si97": [-0.31, 2.87, -2.64], "Si92": [0.36, -0.8, -3.81], "Ge93": [3.58, 2.1, -3.76]}}, "change of HSE06's formation energy in a cell of twice the area, eV": 0.07, "higher_forms_without_the_electronic_search": {"HSE06": [{"eV_higher": 0.06, "net_spin_moment_mu_B": 0, "new_bonds_angstrom": {"O195–H213": 0.97}}], "r²SCAN": [{"eV_higher": 0.19, "net_spin_moment_mu_B": 0, "new_bonds_angstrom": {"O195–H213": 0.98}}, {"eV_higher": 0.31, "net_spin_moment_mu_B": 0, "new_bonds_angstrom": {"O154–H213": 0.98}}]}}, {"charge": "0", "formation_energy_eV": {"HSE06": 1.0, "HISS": 1.04, "r²SCAN": 0.91}, "in_HSE06": {"net_spin_moment_mu_B": 1, "atoms": [{"atom": "H213", "bonds_angstrom": {"H107": 0.745}, "iao_charge": 0.02}, {"atom": "Ge100", "bonds_angstrom": {"Si92": 2.376, "Si97": 2.437, "Ge93": 2.448}, "bond_angles_degrees": [102.5, 109.0, 120.7], "iao_charge": -0.05, "iao_charge_in_the_clean_stack": 0.01}, {"atom": "H107", "bonds_angstrom": {"H213": 0.745}, "iao_charge": -0.03, "iao_charge_in_the_clean_stack": -0.03}], "new_bonds_angstrom": {"H107–H213": 0.74}, "broken_bonds_angstrom": {"Ge100–H107": 2.74}, "largest_move_of_a_host_atom_angstrom": {"within 5 Å": 1.52, "beyond": 0.07}, "hirshfeld_spins": {"Ge100": 0.51}, "hyperfine_couplings_MHz": [{"atom": "Ge100", "isotope": "Ge-73", "isotropic": -131.5, "principal_values": [-185.7, -104.4, -104.2]}, {"atom": "H213", "isotope": "H-1", "isotropic": 41.5, "principal_values": [39.5, 39.9, 45.0]}, {"atom": "Si97", "isotope": "Si-29", "isotropic": -13.5, "principal_values": [-20.7, -10.3, -9.5]}, {"atom": "Ge83", "isotope": "Ge-73", "isotropic": -16.2, "principal_values": [-18.3, -15.4, -14.9]}], "localised_orbitals": [{"eV": 0.96, "spin": "down", "filling": 0.0, "share_on_the_near_atoms": 0.38, "largest_shares": {"Ge100": 0.31, "Si92": 0.06, "Ge93": 0.05, "Si97": 0.05}}], "included_correction_for_periodic_images_eV": 0.0, "near_atoms_angstrom": {"H213": [0.0, 0.0, 0.0], "H107": [0.58, 0.37, -0.28], "O182": [-1.3, -1.68, -0.85], "O203": [0.9, 0.52, 2.53], "O185": [1.74, -1.8, 1.57], "O195": [-0.42, 2.76, -0.98], "Si124": [2.18, -0.31, 2.01], "O156": [2.94, 0.38, 0.74], "O190": [-1.6, -2.19, 1.74], "Si99": [-1.45, -1.5, -2.49], "O165": [0.94, 2.85, 1.42], "Si113": [-1.96, -2.67, 0.24], "Ge100": [1.52, 1.08, -2.75], "Si132": [0.31, 2.03, 2.64], "O198": [-1.3, 2.14, 2.43], "Si117": [0.67, 3.48, -0.03], "O154": [-3.59, 0.63, -1.1], "Si97": [-0.22, 2.78, -2.63], "Si92": [0.4, -0.74, -3.8], "Ge93": [3.52, 2.06, -3.76]}}, "change of HSE06's formation energy in a cell of twice the area, eV": 0.0, "higher_forms_without_the_electronic_search": {"r²SCAN": [{"eV_higher": 1.38, "net_spin_moment_mu_B": 1}]}}, {"charge": "−1", "formation_energy_eV": {"HSE06": 1.45, "HISS": 1.77, "r²SCAN": 1.13}, "in_HSE06": {"net_spin_moment_mu_B": 0, "atoms": [{"atom": "H213", "bonds_angstrom": {"H107": 0.742}, "iao_charge": 0.0}, {"atom": "Ge100", "bonds_angstrom": {"Si92": 2.421, "Si97": 2.481, "Ge93": 2.514}, "bond_angles_degrees": [93.2, 97.8, 105.4], "iao_charge": -0.24, "iao_charge_in_the_clean_stack": 0.01}, {"atom": "H107", "bonds_angstrom": {"H213": 0.742}, "iao_charge": 0.0, "iao_charge_in_the_clean_stack": -0.03}], "new_bonds_angstrom": {"H107–H213": 0.74}, "broken_bonds_angstrom": {"Ge100–H107": 3.48}, "largest_move_of_a_host_atom_angstrom": {"within 5 Å": 2.98, "beyond": 0.15}, "included_correction_for_periodic_images_eV": -0.02, "near_atoms_angstrom": {"H213": [-0.91, 0.24, 0.5], "H107": [-0.93, 0.87, 0.1], "O182": [-1.22, -1.72, -0.89], "O203": [0.9, 0.5, 2.53], "Ge100": [1.59, 0.91, -2.31], "O185": [1.79, -1.78, 1.56], "Si124": [2.21, -0.29, 2.02], "O195": [-0.43, 2.84, -0.98], "O156": [2.99, 0.4, 0.77], "O190": [-1.6, -2.19, 1.7], "Si99": [-1.39, -1.51, -2.53], "O165": [0.94, 2.82, 1.41], "Si113": [-1.93, -2.67, 0.2], "Si132": [0.31, 2.01, 2.64], "O198": [-1.3, 2.16, 2.49], "Si117": [0.68, 3.5, -0.01], "Si97": [-0.13, 2.68, -2.62], "O154": [-3.58, 0.62, -1.12], "Si92": [0.46, -0.64, -3.79], "Ge93": [3.41, 1.95, -3.69]}}, "change of HSE06's formation energy in a cell of twice the area, eV": 0.02, "higher_forms_without_the_electronic_search": {"HSE06": [{"eV_higher": 0.09, "net_spin_moment_mu_B": 0, "new_bonds_angstrom": {"Si99–H213": 1.51}, "broken_bonds_angstrom": {"Ge91–Si99": 2.92}}], "r²SCAN": [{"eV_higher": 0.17, "net_spin_moment_mu_B": 0, "new_bonds_angstrom": {"Si99–H213": 1.51}, "broken_bonds_angstrom": {"Ge91–Si99": 2.89}}, {"eV_higher": 0.25, "net_spin_moment_mu_B": 0, "new_bonds_angstrom": {"Si127–H213": 1.48}}, {"eV_higher": 0.33, "net_spin_moment_mu_B": 0, "new_bonds_angstrom": {"Si103–H213": 1.48}, "broken_bonds_angstrom": {"Ge95–Si103": 3.12}}, {"eV_higher": 0.38, "net_spin_moment_mu_B": 0, "new_bonds_angstrom": {"Si104–H213": 1.54}}, {"eV_higher": 0.53, "net_spin_moment_mu_B": 0, "new_bonds_angstrom": {"Si132–H213": 1.47}}, {"eV_higher": 0.73, "net_spin_moment_mu_B": 0, "new_bonds_angstrom": {"Si141–H213": 1.49}}, {"eV_higher": 0.81, "net_spin_moment_mu_B": 0, "new_bonds_angstrom": {"Si113–H213": 1.5}}, {"eV_higher": 1.04, "net_spin_moment_mu_B": 0, "new_bonds_angstrom": {"Si113–H213": 1.51}}, {"eV_higher": 1.87, "net_spin_moment_mu_B": 0, "new_bonds_angstrom": {"O154–H213": 1.01}, "broken_bonds_angstrom": {"Si104–O154": 2.91}}]}}], "agreement_of_the_functionals": {"formation_energies_of_one_sign": "3 of 3"}, "run_times": ["r²SCAN relaxation in our DFT code (212 atoms): 55 s on 16 vCPUs (AMD EPYC).", "search of the defect's forms with the learned potential PET-MAD, 2 runs (213 atoms): 562 to 724 s each on 16 vCPUs (AMD EPYC).", "r²SCAN single point with a search for lower states in our DFT code (212 atoms): 140 s on 16 vCPUs (AMD EPYC).", "r²SCAN rough single points on the proposed forms in our DFT code, 5 runs (213 atoms): 133 to 178 s each on 16 vCPUs (AMD EPYC 9755, Intel Xeon 6975P-C).", "r²SCAN relaxation in our DFT code, 32 runs (213 atoms): 12 to 38 s each on one H100.", "relaxations with a learned potential, and not DFT, 6 runs (213 atoms): 9 to 14 s each on one shared H100.", "r²SCAN single point with a search for lower states in our DFT code, 3 runs (213 atoms): 12 to 16 s each on one H100.", "HSE06 relaxation in our DFT code (212 atoms): 328 s on 16 vCPUs (AMD EPYC).", "HSE06 single point with a search for lower states in our DFT code (212 atoms): 38 s on one H200.", "HSE06 relaxation in our DFT code, 8 runs (213 to 425 atoms): 16 to 88 s each on one H100.", "HSE06 single point with a search for lower states in our DFT code, 6 runs (213 atoms): 38 to 49 s each on one H100.", "HISS single point with a search for lower states in our DFT code, 4 runs (212 to 213 atoms): 58 to 97 s each on one H100.", "TASK single point with a search for lower states in our DFT code, 3 runs (213 atoms): 14 to 21 s each on one H100.", "TASK single point with a search for lower states in our DFT code (212 atoms): 139 s on 16 vCPUs (AMD EPYC).", "HSE06 relaxation in our DFT code (424 atoms): 44 s on one H200."]}